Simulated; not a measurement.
{"formula": "AuAs4", "space_group": "P2_1/c", "property": "relaxed structure and formation energy", "method": {"name": "r²SCAN", "program": "dft", "known_error": "On compounds other than oxides and halides in our tests, it missed measured formation enthalpies by 0.06 eV per atom and volumes by 1.6% on average. Its competing phases and elements may have used any of our builds. Put on one zero, their energies agreed within 0.13 meV per atom in nine of ten, but about one magnetic run in fifty ended in another state."}, "notes": ["A learned potential took the relaxation's first steps, and DFT finished it. No distortion of lower symmetry was looked for, except any that an order of spins or orbitals brings, so the crystal may be unstable against one.", "The values with spin–orbit coupling rest on a further run, with no atom moved. All the others leave it out.", "The hull is built from a list of measured and predicted phases of these elements, in the same method. Most of those were relaxed by a learned potential and then loosely by DFT, which in a few left the potential's cell as it was.", "In our tests the cohesive energies of 22 transition metals missed by 0.4 eV per atom on average, and a compound carries its elements' errors in proportion.", "The states at the Fermi level are averaged over about 0.1 eV.", "A label such as As1 counts that element's sites, in the structure's order.", "The formation energy is relative to fcc Au and black As (not its usual form).", "Our list of phases has no other structure of this formula, so none was compared."], "values": {"formation_energy_eV_per_atom": 0.022, "energy_above_hull_meV_per_atom": 46, "cohesive_energy_eV_per_atom": 2.96, "band_gap_eV": 0.0, "states_at_fermi_level_per_eV_per_atom": 0.27, "unenhanced_sommerfeld_coefficient_mJ_per_K2_per_mol_of_atoms": 0.64, "density_g_per_cm3": 7.3, "volume_Å3_per_atom": 22.59, "magnetic_order": "none", "formation_energy_with_spin_orbit_eV_per_atom": 0.021, "band_gap_with_spin_orbit_eV": 0.0, "states_at_fermi_level_with_spin_orbit_per_eV_per_atom": 0.28, "dimensions_of_bonding": 3, "is_polar": false, "nearest_neighbours_Å": {"As–As": 2.46, "Au–As": 2.61}, "neighbours": {"Au": "6 As (2 at 2.61, 2 at 2.70 and 2 at 2.91 Å) [AuAs₆ octahedron, uneven bonds, angles 86 to 94°]", "As1": "2 As at 2.48 Å and 2 Au at 2.61 and 2.70 Å", "As2": "3 As (1 at 2.46 and 2 at 2.48 Å) and 1 Au at 2.91 Å"}, "lowest_mixture_of_other_formulas": [{"formula": "Au2As3", "space_group": "C2/m", "share_of_atoms": 0.5, "formation_energy_eV_per_atom": -0.048, "structure_is_by_analogy": true}, {"formula": "As", "share_of_atoms": 0.5}], "energy_above_that_mixture_meV_per_atom": 46}, "structure": {"cell": {"a": 5.443, "b": 5.472, "c": 7.645, "beta": 97.16}, "sites": [["Au", "2a", 0, 0, 0], ["As", "4e", 0.221, 0.2009, 0.7528], ["As", "4e", 0.3878, 0.6384, 0.0885]], "relaxed_in": "r²SCAN", "before_relaxation": {"source": "a calculated one, made by putting other elements into a structure from the Materials Project or the Crystallography Open Database and relaxing it with the learned potential PET-OMat", "space_group": "P2_1/c", "cell": {"a": 5.486, "b": 5.493, "c": 7.681, "beta": 98.14}, "sites": [["Au", "2a", 0, 0, 0], ["As", "4e", 0.2212, 0.2001, 0.7504], ["As", "4e", 0.382, 0.6436, 0.0833]]}}, "notes_on_the_results": {"notes": ["Through its 6 As, Au shares corners with 4 Au (Au–As–Au 125°).", "The relaxed crystal is itself among the listed phases, one from Alexandria.", "No lower state came from starting with parallel or opposed spins.", "Its electrons could fill whole bands, but these overlap the next by at least 1.71 eV."]}, "run_times": {"relaxation_and_ground_state": ["r²SCAN single point, 4 runs (10 atoms): from 11 s (150 k-points, light settings) to 14 s (160 k-points, light settings) on 4 vCPUs (AMD EPYC), summing to 53 s.", "r²SCAN single point, 8 runs: from 8 s (10 atoms, 150 k-points, spin-polarised, light settings) to 17 s (20 atoms, 75 k-points, spin-polarised, light settings) on 16 vCPUs (AMD EPYC), summing to 1.7 min.", "r²SCAN relaxation (10 atoms, 168 k-points, 7 steps): 17 s on 16 vCPUs (AMD EPYC).", "r²SCAN single point with band energies (10 atoms, 200 k-points, bands at 304 k-points): 14 s on 16 vCPUs (AMD EPYC).", "r²SCAN single point with density of states (10 atoms, 90 k-points, 720-point k-mesh for the density of states): 10 s on 16 vCPUs (AMD EPYC).", "r²SCAN+SOC single point with density of states (10 atoms, 90 k-points, 720-point k-mesh for the density of states): 50 s on 16 vCPUs (AMD EPYC).", "Together these used 56 vCPU-minutes."]}}